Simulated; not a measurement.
{"formula": "BiCuIrO5", "space_group": "P-1", "property": "altermagnetism and spin splitting", "method": {"name": "r²SCAN+U (U = 3 eV on Cu)", "program": "dft", "known_error": "Its classing of a given order agreed with a second analysis for all 137 antiferromagnets in our tests, so it is as sure as the calculated order and structure."}, "notes": ["These values belong to the calculated collinear order, which may well not be the real one, and another order would have others.", "The values leave out spin–orbit coupling.", "The remaining notes are on the crystal's structure and ground state.", "The magnetic orders were compared without spin–orbit coupling, which is strong on Ir, and can change which is lowest.", "r²SCAN+U can choose the wrong magnetic order, or give one to a crystal that really has none.", "With a U, an order of the d orbitals can distort a crystal far more than it really does."], "caution": "The crystal's structure or ground state is in some doubt; see the notes after the results.", "structure": {"cell": {"a": 6.04, "b": 6.136, "c": 6.279, "alpha": 102.08, "beta": 117.78, "gamma": 100}, "sites": [["Bi", "2i", 0.1589, 0.4846, 0.8206], ["Cu", "2i", 0.3465, 0.9995, 0.6356], ["Ir", "1a", 0, 0, 0], ["Ir", "1h", 0.5, 0.5, 0.5], ["O", "2i", 0.0275, 0.9156, 0.2943], ["O", "2i", 0.177, 0.3356, 0.172], ["O", "2i", 0.2617, 0.6617, 0.5609], ["O", "2i", 0.3086, 0.9222, 0.0538], ["O", "2i", 0.4202, 0.3336, 0.7086]], "relaxed_in": "r²SCAN+U (U = 3 eV on Cu)", "starting_structure": "a calculated one from the Alexandria database"}, "values": {"is_altermagnet": false, "largest_spin_moment_within_a_sphere_μB": 0.63, "best_other_order_less_best_altermagnet_meV_per_magnetic_atom": -12}, "ground_state": {"method": "r²SCAN+U", "program": "dft", "energy_above_hull_meV_per_atom": 20, "magnetic_order": "antiferromagnetic"}, "notes_on_the_results": {"notes": ["In the calculated order, spins are parallel out to 3.05 Å, and opposed in all of the Cu–Ir1 pairs at 3.52 Å and in all at 3.54 Å. An element's sites are numbered as they come in the structure. The real crystal's pattern can be another.", "It isn't an altermagnet, since a translation takes one spin's atoms to the other's, which makes the two spins' bands the same at every k-point. Of the orders that were searched, the best altermagnet lies 12 meV per magnetic atom higher. That compares the best order of each sort on the structure and k-points of the search's rougher runs, and so leaves out what each gains by relaxing.", "The remaining notes are on the crystal's structure and ground state.", "The crystal's relaxation began in space group C2/c with 16 atoms in the primitive cell, and didn't keep that symmetry.", "Against the structure on which the magnetic orders were first compared, the lowest one's relaxation strains the crystal by up to 11.4% and shifts atoms by up to 0.65 Å.", "The crystal comes out as a metal with its U, which suits insulators: a U favours moments, and an order of charges or orbitals that would open a gap can be missed."]}}